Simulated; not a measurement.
{"series": "CpH* (CpH is cyclopentadiene, C5H6), on the clean faces of conductors", "what_changes": "the face", "about": "These values are gathered from the members' own records, and the series may have further members that aren't given here. A pair of members is compared in the methods that have both. The methods disagree on it if two put it in opposite orders, each by more than any stated margin, and it's otherwise too close to tell if one is within that margin. Signs are counted likewise. A percentage is null where the mean size is within the margin. Agreement between methods doesn't show that they're right.", "quantities": [{"quantity": "the energy of CpH(g) → CpH*, in eV", "methods_and_checks": ["Plane-wave PAW DFT. rev-vdW-DF2 made the structures and vibrations, from starts that learned potentials proposed, and r²SCAN+rVV10, optB88-vdW and RPBE are single points on those structures. optB88-vdW is close kin to rev-vdW-DF2, so their agreement shows little, and RPBE has no dispersion, so it binds large fragments too weakly. A star marks what is adsorbed. Each fragment is alone in its cell on a clean face, where a film that grows is crowded and rough. Energies are electronic, with no zero-point energy unless they say so. Against 9 binding energies of H, O and small molecules on Ru, Rh and Ir, derived from measurements, the mean absolute error was 0.33 eV (29% of the mean size) in rev-vdW-DF2, 0.49 (43%) in r²SCAN+rVV10, 0.33 (29%) in optB88-vdW and 0.29 (25%) in RPBE. In rev-vdW-DF2, all of them were too strong. RPBE's error is mostly that of NH₃ and two alkanes, which it binds too weakly or not at all. In rev-vdW-DF2, 7 differences between them of over 0.2 eV (0.61 on average) were 25% off, and 100% had the right sign. So rev-vdW-DF2 missed our pass mark (0.2 eV and 25%, with differences under 50% off and 85% right in sign). Trends between faces are barely tested. No measured case had a halogen, a precursor or a large ligand, or was on Mo or a compound."], "members": [{"member": "Al₃Sc(111)", "rev-vdW-DF2": -1.23, "r²SCAN+rVV10": -1.31, "optB88-vdW": -1.2, "RPBE": -0.12}, {"member": "Al₃Ta(110)", "rev-vdW-DF2": -0.91, "r²SCAN+rVV10": -0.89, "optB88-vdW": -0.96, "RPBE": -0.06}, {"member": "Al₃Ti(110)", "rev-vdW-DF2": -0.83, "r²SCAN+rVV10": -0.85, "optB88-vdW": -0.87, "RPBE": 0.01}, {"member": "CoAl(110)", "rev-vdW-DF2": -2.0, "r²SCAN+rVV10": -2.39, "optB88-vdW": -1.82, "RPBE": -0.71}, {"member": "CoSi(100)", "rev-vdW-DF2": -1.57, "r²SCAN+rVV10": -1.76, "optB88-vdW": -1.49, "RPBE": -0.34}, {"member": "CoSi₂(110)", "rev-vdW-DF2": -1.58, "r²SCAN+rVV10": -1.9, "optB88-vdW": -1.51, "RPBE": -0.4}, {"member": "CoSi₂(111)", "rev-vdW-DF2": -1.07, "r²SCAN+rVV10": -1.39, "optB88-vdW": -0.95, "RPBE": 0.15}, {"member": "CsCl-type RuSi(110)", "rev-vdW-DF2": -1.41, "r²SCAN+rVV10": -1.52, "optB88-vdW": -1.28, "RPBE": -0.1}, {"member": "Cu(111)", "rev-vdW-DF2": -0.61, "r²SCAN+rVV10": -0.98, "optB88-vdW": -0.6, "RPBE": 0.63}, {"member": "D0₂₃-ZrAl₃(110)", "rev-vdW-DF2": -1.19, "r²SCAN+rVV10": -1.22, "optB88-vdW": -1.25, "RPBE": -0.38}, {"member": "HfN(100)", "rev-vdW-DF2": -1.72, "r²SCAN+rVV10": -2.26, "optB88-vdW": -1.93, "RPBE": -0.63}, {"member": "HfSi(210)", "rev-vdW-DF2": -1.17, "r²SCAN+rVV10": -1.24, "optB88-vdW": -1.12, "RPBE": 0.08}, {"member": "Ir(100)", "rev-vdW-DF2": -3.05, "r²SCAN+rVV10": -3.44, "optB88-vdW": -2.91, "RPBE": -1.6}, {"member": "Ir(111)", "rev-vdW-DF2": -2.48, "r²SCAN+rVV10": -2.87, "optB88-vdW": -2.35, "RPBE": -0.99}, {"member": "Ir(211)", "rev-vdW-DF2": -3.32, "r²SCAN+rVV10": -3.75, "optB88-vdW": -3.2, "RPBE": -2.1}, {"member": "IrAl(110)", "rev-vdW-DF2": -2.08, "r²SCAN+rVV10": -2.45, "optB88-vdW": -1.87, "RPBE": -0.84}, {"member": "IrSi(011)", "rev-vdW-DF2": -1.88, "r²SCAN+rVV10": -2.28, "optB88-vdW": -1.73, "RPBE": -0.68}, {"member": "MnP-type RhSi(011)", "rev-vdW-DF2": -1.77, "r²SCAN+rVV10": -2.01, "optB88-vdW": -1.75, "RPBE": -0.64}, {"member": "Mo(110)", "rev-vdW-DF2": -2.52, "r²SCAN+rVV10": -2.81, "optB88-vdW": -2.36, "RPBE": -1.12}, {"member": "Mo(111)", "rev-vdW-DF2": -2.31, "r²SCAN+rVV10": -2.59, "optB88-vdW": -2.22, "RPBE": -1.0}, {"member": "Mo(321)", "rev-vdW-DF2": -2.61, "r²SCAN+rVV10": -2.95, "optB88-vdW": -2.48, "RPBE": -1.41}, {"member": "Mo₃Si(110)", "rev-vdW-DF2": -1.32, "r²SCAN+rVV10": -1.42, "optB88-vdW": -1.23, "RPBE": -0.08}, {"member": "NbSi₂(10-12)", "rev-vdW-DF2": -1.39, "r²SCAN+rVV10": -1.61, "optB88-vdW": -1.34, "RPBE": -0.25}, {"member": "Ni(111)", "rev-vdW-DF2": -1.73, "r²SCAN+rVV10": -1.86, "optB88-vdW": -1.64, "RPBE": -0.25}, {"member": "NiAl(100)", "rev-vdW-DF2": -2.69, "r²SCAN+rVV10": -2.81, "optB88-vdW": -2.77, "RPBE": -1.6}, {"member": "NiAl(110)", "rev-vdW-DF2": -0.67, "r²SCAN+rVV10": -0.94, "optB88-vdW": -0.52, "RPBE": 0.51}, {"member": "NiSi(010)", "rev-vdW-DF2": -2.32, "r²SCAN+rVV10": -2.72, "optB88-vdW": -2.23, "RPBE": -1.05}, {"member": "NiSi(111)", "rev-vdW-DF2": -1.98, "r²SCAN+rVV10": -2.3, "optB88-vdW": -1.89, "RPBE": -0.78}, {"member": "NiSi₂(111)", "rev-vdW-DF2": -1.46, "r²SCAN+rVV10": -1.65, "optB88-vdW": -1.48, "RPBE": -0.45}, {"member": "Ni₂Al₃(10-11)", "rev-vdW-DF2": -1.99, "r²SCAN+rVV10": -2.13, "optB88-vdW": -2.02, "RPBE": -1.03}, {"member": "Pt(111)", "rev-vdW-DF2": -2.37, "r²SCAN+rVV10": -2.82, "optB88-vdW": -2.25, "RPBE": -0.87}, {"member": "PtSi(011)", "rev-vdW-DF2": -2.18, "r²SCAN+rVV10": -2.59, "optB88-vdW": -2.17, "RPBE": -1.18}, {"member": "Rh(100)", "rev-vdW-DF2": -2.64, "r²SCAN+rVV10": -3.05, "optB88-vdW": -2.53, "RPBE": -1.14}, {"member": "Rh(111)", "rev-vdW-DF2": -2.29, "r²SCAN+rVV10": -2.66, "optB88-vdW": -2.19, "RPBE": -0.8}, {"member": "Rh(211)", "rev-vdW-DF2": -2.78, "r²SCAN+rVV10": -3.13, "optB88-vdW": -2.72, "RPBE": -1.53}, {"member": "RhAl(110)", "rev-vdW-DF2": -1.68, "r²SCAN+rVV10": -1.94, "optB88-vdW": -1.51, "RPBE": -0.42}, {"member": "Ru(0001)", "rev-vdW-DF2": -2.37, "r²SCAN+rVV10": -2.73, "optB88-vdW": -2.21, "RPBE": -0.87}, {"member": "Ru(10-11)", "note": "In DFT 1 of its 5 starts didn't stay whole, and the lowest of those became (Cp)* + H*, so this minimum may be a high and short-lived one, whose energy is no guide to how strongly the face binds it.", "rev-vdW-DF2": -2.74, "r²SCAN+rVV10": -3.17, "optB88-vdW": -2.5, "RPBE": -1.08}, {"member": "Ru(10-15)", "rev-vdW-DF2": -2.83, "r²SCAN+rVV10": -3.18, "optB88-vdW": -2.75, "RPBE": -1.61}, {"member": "RuAl(100)", "rev-vdW-DF2": -1.52, "r²SCAN+rVV10": -1.43, "optB88-vdW": -1.57, "RPBE": -0.61}, {"member": "RuAl(110)", "rev-vdW-DF2": -2.08, "r²SCAN+rVV10": -2.26, "optB88-vdW": -1.94, "RPBE": -0.83}, {"member": "ScSi(010)", "rev-vdW-DF2": -1.43, "r²SCAN+rVV10": -1.5, "optB88-vdW": -1.49, "RPBE": -0.31}, {"member": "TaSi₂(10-12)", "rev-vdW-DF2": -1.3, "r²SCAN+rVV10": -1.52, "optB88-vdW": -1.24, "RPBE": -0.15}, {"member": "TiN(100)", "rev-vdW-DF2": -0.69, "r²SCAN+rVV10": -0.83, "optB88-vdW": -0.8, "RPBE": 0.31}, {"member": "TiSi(210)", "rev-vdW-DF2": -0.98, "r²SCAN+rVV10": -0.99, "optB88-vdW": -0.93, "RPBE": 0.28}, {"member": "Ti₅Si₃(0001)", "note": "It has no spin in r²SCAN+rVV10, which would make the slab a stronger magnet. Its energy includes rev-vdW-DF2's change with spin less the clean slab's, of -0.01 eV. It had the program's warning on its electronic state: unconfirmed state.", "rev-vdW-DF2": -2.26, "r²SCAN+rVV10": -2.37, "optB88-vdW": -2.1, "RPBE": -0.77}, {"member": "W(110)", "rev-vdW-DF2": -2.6, "r²SCAN+rVV10": -2.98, "optB88-vdW": -2.41, "RPBE": -1.24}, {"member": "ZrSi₂(021)", "rev-vdW-DF2": -1.49, "r²SCAN+rVV10": -1.72, "optB88-vdW": -1.44, "RPBE": -0.26}, {"member": "hexagonal MoSi₂(10-11)", "rev-vdW-DF2": -1.32, "r²SCAN+rVV10": -1.53, "optB88-vdW": -1.31, "RPBE": -0.42}, {"member": "tetragonal MoSi₂(110)", "rev-vdW-DF2": -1.79, "r²SCAN+rVV10": -1.93, "optB88-vdW": -1.69, "RPBE": -0.44}, {"member": "tetragonal MoSi₂(112)", "rev-vdW-DF2": -1.83, "r²SCAN+rVV10": -1.97, "optB88-vdW": -1.85, "RPBE": -0.84}, {"member": "β-Mo₂N(001)", "rev-vdW-DF2": -2.72, "r²SCAN+rVV10": -2.99, "optB88-vdW": -2.61, "RPBE": -1.18}, {"member": "γ-TiAl(110)", "rev-vdW-DF2": -0.66, "r²SCAN+rVV10": -0.67, "optB88-vdW": -0.69, "RPBE": 0.16}, {"member": "δ-Ni₂Si(100)", "rev-vdW-DF2": -2.15, "r²SCAN+rVV10": -2.41, "optB88-vdW": -2.06, "RPBE": -0.99}, {"member": "ε-TaN(10-11)", "rev-vdW-DF2": -2.67, "r²SCAN+rVV10": -3.07, "optB88-vdW": -2.64, "RPBE": -1.21}, {"member": "η₂-CuAl(001)", "rev-vdW-DF2": -1.64, "r²SCAN+rVV10": -1.73, "optB88-vdW": -1.73, "RPBE": -0.63}, {"member": "θ-CuAl₂(001)", "rev-vdW-DF2": -1.52, "r²SCAN+rVV10": -1.73, "optB88-vdW": -1.57, "RPBE": -0.62}, {"member": "θ-CuAl₂(101)", "rev-vdW-DF2": -0.69, "r²SCAN+rVV10": -0.94, "optB88-vdW": -0.69, "RPBE": 0.35}], "agreement": {"margin": 0.05, "all methods but RPBE": {"on_each_member's_sign": {"agree": 58, "disagree": 0}, "on_each_pair's_order": {"agree": 1473, "disagree": 57, "too_close_to_tell": 123}}, "all methods": {"on_each_member's_sign": {"agree": 49, "disagree": 8, "too_close_to_tell": 1}, "on_each_pair's_order": {"agree": 1385, "disagree": 126, "too_close_to_tell": 142}}, "r²SCAN+rVV10 against rev-vdW-DF2": {"on_each_member's_sign": {"agree": 58, "disagree": 0}, "on_each_pair's_order": {"agree": 1523, "disagree": 26, "too_close_to_tell": 104}, "mean_difference": -0.242, "mean_absolute_difference_as_percent_of_the_mean_size": 13.5, "mean_absolute_difference_in_changes_between_members_as_percent_of_their_mean_size": 20.9}, "optB88-vdW against rev-vdW-DF2": {"on_each_member's_sign": {"agree": 58, "disagree": 0}, "on_each_pair's_order": {"agree": 1530, "disagree": 15, "too_close_to_tell": 108}, "mean_difference": 0.0607, "mean_absolute_difference_as_percent_of_the_mean_size": 5.0, "mean_absolute_difference_in_changes_between_members_as_percent_of_their_mean_size": 12.9}, "RPBE against rev-vdW-DF2": {"on_each_member's_sign": {"agree": 49, "disagree": 8, "too_close_to_tell": 1}, "on_each_pair's_order": {"agree": 1450, "disagree": 71, "too_close_to_tell": 132}, "mean_difference": 1.21, "mean_absolute_difference_as_percent_of_the_mean_size": 65.9, "mean_absolute_difference_in_changes_between_members_as_percent_of_their_mean_size": 29.4}}}]}